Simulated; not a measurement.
{"formula": "BaAuAl2", "space_group": "Cmcm", "property": "Bader charges", "method": {"name": "r²SCAN, with Bader's analysis of the density", "program": "our DFT code", "known_error": "In our tests on over 100 crystals, our DFT code's and VASP's mean charges of an element differed by 0.01 e in the median, and by about 0.3 e at most, in perchlorates, where our DFT code's match a calculation with all the electrons."}, "notes": ["A Bader charge is not an oxidation state: in a salt it's usually smaller, and in an alloy it also counts how the atoms share the space.", "Our own script averages the atoms' charges, and gives any maximum of the density on a bond between two like atoms of a non-metal or metalloid to those atoms.", "Electrons between the atoms, as in an electride, count as an atom's unless the density has a maximum there.", "The values leave out spin–orbit coupling."], "structure": {"cell": {"a": 4.327, "b": 12.662, "c": 7.417}, "sites": [["Ba", "4c", 0, 0.046, 0.25], ["Au", "4c", 0, 0.7742, 0.25], ["Al", "8f", 0, 0.3174, 0.0635]], "relaxed_in": "r²SCAN", "starting_structure": "a calculated one from the Alexandria database"}, "values": {"mean_charges_e": {"Ba": 1.19, "Au": -3.16, "Al": 0.99}, "mean_basin_volumes_Å3": {"Ba": 29.4, "Au": 37.5, "Al": 17.3}}, "ground_state": {"method": "r²SCAN", "program": "our DFT code", "energy_above_hull_meV_per_atom": 0, "magnetic_order": "none"}, "run_times": {"this_property": ["Our DFT code, r²SCAN single point with Bader charges (8 atoms, 432 k-points): 22 s on 4 vCPUs (AMD EPYC)."]}}